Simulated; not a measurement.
{"formula": "Hf2MnAg", "space_group": "P4/mmm", "property": "magnetic ground state among collinear orders", "method": {"name": "r²SCAN", "program": "our DFT code", "known_error": "On metals of V to Ni other than oxides and halides in our tests, it told rightly whether a magnet has a net moment or is an antiferromagnet in 82 of 96, made strong magnets' net moments 14% too large on average, and gave moments to 13 of 22 that have no magnetic order. Its competing phases and elements may have used any of our builds. Put on one zero, their energies agreed within 0.13 meV per atom in nine of ten, but about one magnetic run in fifty ended in another state."}, "notes": ["The values leave out spin–orbit coupling."], "structure": {"cell": {"a": 3.149, "c": 7.113}, "sites": [["Hf", "2g", 0, 0, 0.2149], ["Mn", "1c", 0.5, 0.5, 0], ["Ag", "1d", 0.5, 0.5, 0.5]], "relaxed_in": "r²SCAN", "starting_structure": "a calculated one from the Alexandria database"}, "values": {"magnetic_order": "none", "kind_of_order_is_decided_in_this_method": true, "net_moment_μB_per_formula_unit": 0.0}, "ground_state": {"method": "r²SCAN", "program": "our DFT code", "energy_above_hull_meV_per_atom": 110}, "repeats": [{"of": "relaxation and ground state", "report": ["VASP relaxed Hf₂MnAg again in r²SCAN, from our DFT code's structure but with its own starting spins, with VASP's own PAW files and energies of the elements. Our DFT code's values are in brackets.", "It has space group P4/mmm, with a = 3.145 Å (3.149 Å), c = 7.101 Å (7.113 Å).", "Formation energy: −0.036 eV per atom (−0.029).", "Volume: 17.56 Å³ per atom (17.63).", "Gap: 0.00 eV (0.00)."], "run_times": {"this_calculation": ["VASP, r²SCAN single point, 17 runs (light settings): from 91 s (4 atoms, 294 k-points) to 11 min (4 atoms, 392 k-points, spin-polarised) on 4 vCPUs, summing to 92 min.", "VASP, r²SCAN single point (16 atoms, 96 k-points, spin-polarised, light settings): 17 min on 16 vCPUs (AMD EPYC).", "The learned potential PET-OMat, finite-difference Hessian to precondition DFT's relaxation, 7 runs: from 6 s to 11 s (both of those: 4 atoms) on 4 vCPUs (AMD EPYC), summing to 63 s.", "VASP, r²SCAN relaxation, 7 runs: from 1.9 min (4 atoms, 294 k-points, spin-polarised, 2 steps) to 30 min (8 atoms, 128 k-points, spin-polarised, 6 steps) on 16 vCPUs, summing to 75 min.", "VASP, r²SCAN single point with band energies (4 atoms, 648 k-points, bands at 160 k-points): 5.5 min on 4 vCPUs (AMD EPYC).", "Together these used 31 vCPU-hours."]}}], "notes_on_the_results": {"notes": ["This is the lowest state found from 12 collinear starts. With the two compared states relaxed and with the full k-points, this state lies 23 meV per Mn below parallel spins."]}}